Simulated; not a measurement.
{"formula": "Zn11In3", "space_group": "Immm", "property": "plasma frequency and Fermi velocity", "method": {"name": "r²SCAN", "program": "The DFT code and BoltzTraP2 26.3.1", "known_error": "In our tests on 28 metals, its plasma frequencies missed the measured ones by 13% in the median and were mostly too high, most of all in the magnets Fe and FeSn, at 1.7 and 2.6 times the measured."}, "notes": ["BoltzTraP2 interpolated the bands from 2615 irreducible k-points. The sums over the Fermi surface are at 300 K, without spin–orbit coupling. The plasma frequency is Drude's, unscreened. All electrons are taken to have one mean free path λ, which isn't calculated. Correlations that make electrons heavier are left out."], "values": {"plasma_frequency_eV": 8.41, "rms_fermi_velocity_1e5_m_per_s": 12.2, "resistivity_times_mean_free_path_1e-16_ohm_m2": 8.97, "lowest_plasma_frequency_eV": 8.09, "highest_plasma_frequency_eV": 8.68, "resistivity_times_mean_free_path_along_best_axis_1e-16_ohm_m2": 8.56, "resistivity_times_mean_free_path_along_worst_axis_1e-16_ohm_m2": 9.32}, "structure": {"cell": {"a": 4.099, "b": 9.922, "c": 11.959}, "sites": [["Zn", "2a", 0, 0, 0], ["Zn", "4h", 0, 0.3196, 0.5], ["Zn", "8l", 0, 0.1286, 0.3458], ["Zn", "8l", 0, 0.2171, 0.1351], ["In", "2d", 0.5, 0, 0.5], ["In", "4j", 0.5, 0, 0.2024]], "relaxed_in": "r²SCAN", "starting_structure": "a calculated one from the Alexandria database"}, "ground_state": {"method": "r²SCAN", "program": "dft", "energy_above_hull_meV_per_atom": 96, "magnetic_order": "none"}, "notes_on_the_results": {"notes": ["The plasma frequency is 8.68 eV along a, 8.46 along c and 8.09 along b, with a root mean square of 8.41. On their own k-mesh, these sums have 0.32 states per eV and atom at the Fermi level.", "The resistivity times λ is 8.56 × 10⁻¹⁶ Ω m² along a, 9.05 along c and 9.32 along b, with a harmonic mean of 8.97."]}, "run_times": {"this_property": ["r²SCAN single point with band energies, 13 runs (14 atoms, 192 k-points): from 13 s (bands at 60 k-points) to 51 s (bands at 490 k-points) on 16 vCPUs, summing to 6.7 min.", "BoltzTraP2, band interpolation and Boltzmann transport, 5 runs (14 atoms): from 16 s (12 bands, 154 irreducible k-points) to 66 s (12 bands, 2,615 irreducible k-points) on 4 vCPUs (AMD EPYC), summing to 2.5 min.", "Together these used 2.0 vCPU-hours."]}}